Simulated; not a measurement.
{"formula": "RbCoFe2Br8", "space_group": "P1", "property": "orbital make-up of the electronic states", "method": {"name": "r²SCAN+U+rVV10 (U = 2.3 eV on Co and 2.5 eV on Fe), with Löwdin's projections of the states", "program": "our DFT code", "known_error": "In our tests on eleven compounds of Cr to Ni, VASP's U, which acts on other orbitals than our DFT code's, gave the d states 1 to 9 points more of the valence edge, in one made the lowest empty state another band's, and moved the d states' centre up by up to 0.4 eV and the anion's p down by up to 0.6 in the five where those were compared, while another choice of orbitals often changes a share by 10 to 60% of itself."}, "notes": ["Our DFT code projects the states on free atoms' orbitals, made orthogonal by Löwdin's method, and our own script averages over energy, so counts and shares are approximate.", "A shell's centre is the mean energy of the middle 80% of its filled states, over all its element's atoms, and its marks are the means around their 10% and 90% points. Its count includes its share of the bonds, so a formally empty shell has one too.", "Energies are from the valence-band top, and states are counted down to −12 eV, or −17 for Rb 4p and Br 4p. A shell may have gaps between its marks, so its centre is a mean and needn't be a level. Weight in a distant band can pull a mark far out, and the centre too.", "The U lowers the filled states of the shell that it acts on and raises the empty ones, so these figures depend on its size.", "The shares of the highest filled and the lowest empty state are means over any states that are degenerate with them. Those within 0.3 eV can differ, since a flatter band nearby can outweigh that state.", "The rest of the states lies in shells that aren't named, such as most elements' outer s, or in no orbital, as between the atoms. Most metals' empty p shells aren't projected on, so their neighbours' counts and shares take in part of that weight.", "These states are calculated without spin–orbit coupling, which would split Br 4p and Rb 4p.", "The remaining notes are on the crystal's structure and ground state.", "In our tests on five chlorides and bromides, the gap in r²SCAN with a U was up to 1.5 eV too narrow.", "r²SCAN+U+rVV10 can choose the wrong magnetic order, or give one to a crystal that really has none.", "With a U, an order of the d orbitals can distort a crystal far more than it really does."], "caution": "The crystal's structure or ground state is in some doubt; see the notes after the results.", "structure": {"cell": {"a": 6.454, "b": 6.498, "c": 9.558, "alpha": 82.96, "beta": 82.58, "gamma": 69.48}, "sites": [["Rb", "1a", 0, 0, 0], ["Co", "1a", 0.9943, 0.0002, 0.5169], ["Fe", "1a", 0.3975, 0.3963, 0.3025], ["Fe", "1a", 0.6288, 0.6297, 0.7196], ["Br", "1a", 0.2181, 0.7276, 0.7048], ["Br", "1a", 0.2436, 0.2459, 0.5094], ["Br", "1a", 0.2807, 0.7872, 0.3044], ["Br", "1a", 0.3242, 0.3133, 0.088], ["Br", "1a", 0.685, 0.6772, 0.9548], ["Br", "1a", 0.727, 0.2199, 0.7074], ["Br", "1a", 0.7669, 0.7676, 0.4904], ["Br", "1a", 0.7912, 0.2823, 0.3057]], "relaxed_in": "r²SCAN+U+rVV10 (U = 2.3 eV on Co and 2.5 eV on Fe)", "starting_structure": "a calculated one from the Alexandria database"}, "values": {"filled_shells": {"Rb 4p": {"electrons_per_atom": 6.0, "centre_eV": -9.98, "lower_mark_eV": -10.0, "upper_mark_eV": -9.9}, "Co 3d": {"electrons_per_atom": 7.3, "centre_eV": -4.03, "lower_mark_eV": -5.6, "upper_mark_eV": -1.6}, "Fe 3d": {"electrons_per_atom": 6.1, "centre_eV": -4.96, "lower_mark_eV": -7.2, "upper_mark_eV": -1.2}, "Br 4p": {"electrons_per_atom": 5.5, "centre_eV": -2.3, "lower_mark_eV": -4.3, "upper_mark_eV": -0.9}}, "shares_within_0.3_eV_of_the_valence_band_top_percent": {"Fe 3d": 69, "Br 4p": 29, "Co 3d": 1, "the rest": 1}, "shares_within_0.3_eV_of_the_conduction_band_bottom_percent": {"Fe 3d": 77, "Br 4p": 20, "the rest": 3}, "shares_of_the_highest_filled_state_percent": {"Fe 3d": 66, "Br 4p": 33, "Co 3d": 1, "the rest": 1}, "shares_of_the_lowest_empty_state_percent": {"Fe 3d": 79, "Br 4p": 17, "the rest": 5}, "other_spins_edge_below_the_valence_band_top_eV": 0.4, "other_spins_edge_above_the_conduction_band_bottom_eV": 1.11, "top_and_bottom_have_opposite_spins": false}, "ground_state": {"method": "r²SCAN+U+rVV10", "program": "our DFT code", "energy_above_hull_meV_per_atom": 79, "magnetic_order": "ferrimagnetic", "kind_of_order_is_decided_in_this_method": false}, "notes_on_the_results": {"notes": ["The highest energy at which Rb 4p holds most of the states is −9.92 eV, and the next band begins 2.65 eV above that.", "The remaining notes are on the crystal's structure and ground state.", "The crystal's structure is within 0.1 Å of space group Cm.", "The crystal's relaxation began in space group C2/m with 12 atoms in the primitive cell, and didn't keep that symmetry.", "The magnetic order is undecided, since the lowest states are too close to rank with confidence.", "The electrons with a U may settle in several states, and this is the lowest that a search found in this cell."]}, "run_times": {"this_property": ["Our DFT code, r²SCAN+U+rVV10 single point with density of states (12 atoms, 75 k-points, 486-point k-mesh for the density of states, spin-polarised): 5.2 min on 16 vCPUs (Intel Xeon)."]}}